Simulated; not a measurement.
{"formula": "CsAgI2", "space_group": "I4/mcm", "property": "refractive index and optical absorption", "method": {"name": "r²SCAN with spin–orbit coupling, by independent particles, with the shift that would give HSE06's gap without the coupling, and without excitons, local fields or phonons", "program": "dft", "known_error": "In our tests it missed 15 measured gaps of compounds of Tl, Pb or Bi by 0.4 eV on average, mostly too low, and eight refractive indices were 4% too high."}, "notes": ["Each transition is smeared by 0.1 eV, which limits how well an onset is placed.", "The onsets share the error of HSE06's gap. In our tests on 80 compounds of Cu or Ag, HSE06 missed the measured gap by 0.35 eV on average, and was usually too narrow.", "The remaining notes are on the crystal's structure and ground state.", "r²SCAN+rVV10 puts Cu's and Ag's filled d levels too high, so such a compound's gap is typically 1 to 2 eV too narrow, and can close.", "With spin–orbit coupling a gap in r²SCAN+rVV10 is usually too narrow, so it needn't be nearer the real one than the gap without."], "structure": {"cell": {"a": 8.776, "c": 8.003}, "sites": [["Cs", "4a", 0, 0, 0.25], ["Ag", "4b", 0, 0.5, 0.25], ["I", "8h", 0.1678, 0.6678, 0]], "relaxed_in": "r²SCAN+rVV10", "starting_structure": "a calculated one from the Alexandria database"}, "values": {"refractive_index_at_long_wavelengths": 2.01, "electronic_permittivity": 4.05, "refractive_index_at_589_nm": 2.08, "refractive_index_at_589_nm_by_polarisation": {"across c": 2.05, "along c": 2.16}, "birefringence_at_long_wavelengths": 0.094, "birefringence_at_589_nm": 0.111, "abbe_number": 19, "onset_of_direct_absorption_at_1_per_μm_eV": 3.62, "onset_above_band_gap_eV": 0.13, "onset_of_direct_absorption_at_10_per_μm_eV": 4.5, "direct_absorption_at_589_nm_per_μm": 0, "efficiency_of_an_ideal_solar_cell_0.5_μm_thick_by_direct_absorption_percent": 0.9}, "ground_state": {"method": "r²SCAN+rVV10", "program": "dft", "energy_above_hull_meV_per_atom": 6, "magnetic_order": "none"}, "notes_on_the_results": {"notes": ["Every transition is moved up by 0.54 eV, which without the coupling would make the least direct gap 3.76 eV, as in HSE06. The coupling narrows r²SCAN's least direct gap by 0.26 eV, to 2.95 eV, which the shift makes 3.49 eV. It narrows r²SCAN's band gap by 0.26 eV, and the same change turns the 3.76 eV in HSE06 into 3.49 eV.", "Some polarisation reaches 1 per μm at 3.57 eV, and at 3.71 eV all of them do, a spread of 0.14 eV. By axis, it is first reached at 3.57 eV across c and 3.71 eV along c.", "Up to 10 eV, the mean ε₂, smoothed by 0.1 eV, has peaks of 4.3 at 5.3 eV and 6.3 at 7.3 eV.", "Without the coupling, by the same functional and shift, absorption would reach 1 per μm at 3.81 eV, which is 0.05 eV above its band gap of 3.76 eV; the spread between polarisations would be 0.31 eV; the index at 589 nm would be 2.08; the Abbe number would be 20.3; a film's efficiency would be 0.3%."]}, "run_times": {"this_property": ["r²SCAN single point, 2 runs (8 atoms): 6 s (3×3×3 k-mesh) and 10 s (5×5×5 k-mesh) on 4 vCPUs (Intel Xeon).", "r²SCAN single point with band energies, 2 runs (8 atoms, 3×3×3 k-mesh): 8 s (bands at 3 k-points) and 12 s (bands at 36 k-points) on 4 vCPUs (Intel Xeon).", "HSE06 single point with band energies (8 atoms, 3×3×3 k-mesh, bands at 5 k-points): 11 s on 16 vCPUs (AMD EPYC).", "r²SCAN+SOC single point with band energies (8 atoms, 3×3×3 k-mesh, with a search for the band edges over many further k-points): 9 s on 16 vCPUs (Intel Xeon).", "r²SCAN+SOC single point with independent-particle optics (8 atoms, 4×4×4 k-mesh, 16×16×16 k-mesh for the optics, 230 bands): 5.5 min on 16 vCPUs (AMD EPYC).", "r²SCAN single point with independent-particle optics (8 atoms, 4×4×4 k-mesh, 16×16×16 k-mesh for the optics, 115 bands): 77 s on 16 vCPUs (Intel Xeon).", "r²SCAN single point with independent-particle optics (8 atoms, 4×4×4 k-mesh, 115 bands, k·p interpolation between the k-points): 70 s on 4 vCPUs (Intel Xeon).", "Together these used 2.0 vCPU-hours."]}}